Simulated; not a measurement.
{"series": "Permittivity and gap: anatase TiO₂ with n times 1 In for Ti and 1 interstitial Li, in the lowest arrangement found, stress-free", "what_changes": "the share", "about": "These values are gathered from the members' own records, and the series may have further members that aren't given here. A pair of members is compared in the methods that have both. The methods disagree on it if two put it in opposite orders, each by more than any stated margin, and it's otherwise too close to tell if one is within that margin. Signs are counted likewise. A percentage is null where the mean size is within the margin. Agreement between methods doesn't show that they're right.", "quantities": [{"quantity": "1000 over the mean static permittivity", "methods_and_checks": [{"for": ["n = 0"], "about": "DFT in VASP at 0 K, in small ordered cells, from structures that the learned potential PET-MAD proposed. Each functional has its own relaxations. A ferroelectric cell's permittivity is that of one frozen domain. So a dopant or strain that makes it more polar can lower it here, and yet raise it at room temperature, by bringing the Curie point nearer. No such permittivity has a check against measurements. Of the checks against measurements that bear on such cells, r²SCAN+rVV10 passed 1 and missed 2, as the members' records say."}, {"for": ["n = 1 in 16 formula units, Ti₁₅InLiO₃₂", "n = 1 in 8 formula units, Ti₇InLiO₁₆", "n = 2 in 8 formula units, Ti₆In₂Li₂O₁₆"], "about": "DFT in VASP at 0 K, in small ordered cells, from structures that the learned potential PET-MAD proposed. Each functional has its own relaxations. A ferroelectric cell's permittivity is that of one frozen domain. So a dopant or strain that makes it more polar can lower it here, and yet raise it at room temperature, by bringing the Curie point nearer. No such permittivity has a check against measurements. Of the checks against measurements that bear on such cells, r²SCAN+rVV10 passed 1 and missed 3, as the members' records say. It missed the check of changes with doping and alloying. A doped cell is one arrangement in one shape of cell, either of which can decide the sign of a change."}], "members": [{"member": "n = 0"}, {"member": "n = 1 in 16 formula units, Ti₁₅InLiO₃₂", "note": "By formal charges, its ions' shifts give a polarisation in µC/cm² of 1.3 in r²SCAN+rVV10, 1.9 in PBEsol and 1 in the LDA. Its own record lists a doubt."}, {"member": "n = 1 in 8 formula units, Ti₇InLiO₁₆", "note": "By formal charges, its ions' shifts give a polarisation in µC/cm² of 4.7 in r²SCAN+rVV10, 4.8 in PBEsol and 4.5 in the LDA. Its own record lists a doubt."}, {"member": "n = 2 in 8 formula units, Ti₆In₂Li₂O₁₆", "note": "As the cell repeats, its added In and Li atoms form endless rows of sites under 4 Å apart. By formal charges, its ions' shifts give a polarisation in µC/cm² of 6.3 in r²SCAN+rVV10, 6.2 in PBEsol and 6.6 in the LDA."}], "agreement": {"margin": 0.5, "all methods": {"on_each_member's_sign": {"agree": 4, "disagree": 0}, "on_each_pair's_order": {"agree": 5, "disagree": 1}}}}, {"quantity": "the permittivity between fields of ±1 MV/cm along the most polarisable axis", "methods_and_checks": [{"for": ["n = 0"], "about": "DFT in VASP at 0 K, in small ordered cells, from structures that the learned potential PET-MAD proposed. Each functional has its own relaxations. Of the checks against measurements that bear on such cells, r²SCAN+rVV10 passed none and missed 1, as the members' records say."}, {"for": ["n = 1 in 16 formula units, Ti₁₅InLiO₃₂", "n = 1 in 8 formula units, Ti₇InLiO₁₆", "n = 2 in 8 formula units, Ti₆In₂Li₂O₁₆"], "about": "DFT in VASP at 0 K, in small ordered cells, from structures that the learned potential PET-MAD proposed. Each functional has its own relaxations. Of the checks against measurements that bear on such cells, r²SCAN+rVV10 passed none and missed 1, as the members' records say. A doped cell is one arrangement in one shape of cell, either of which can decide the sign of a change."}], "members": [{"member": "n = 0"}, {"member": "n = 1 in 16 formula units, Ti₁₅InLiO₃₂", "note": "The field switches it in PBEsol. Its own record lists a doubt."}, {"member": "n = 1 in 8 formula units, Ti₇InLiO₁₆", "note": "Its own record lists a doubt."}, {"member": "n = 2 in 8 formula units, Ti₆In₂Li₂O₁₆", "note": "As the cell repeats, its added In and Li atoms form endless rows of sites under 4 Å apart."}], "agreement": {"margin": 2.4, "all methods": {"on_each_member's_sign": {"agree": 4, "disagree": 0}, "on_each_pair's_order": {"agree": 6, "disagree": 0}}}}, {"quantity": "the gap, in eV", "methods_and_checks": [{"for": ["n = 0"], "about": "DFT in VASP at 0 K, in small ordered cells, from structures that the learned potential PET-MAD proposed. Each functional has its own relaxations, but for the hybrids and any G₀W₀, which are on the r²SCAN+rVV10 structures. Of the checks against measurements that bear on such cells, HSE06 passed 1 and missed none, as the members' records say."}, {"for": ["n = 1 in 16 formula units, Ti₁₅InLiO₃₂", "n = 1 in 8 formula units, Ti₇InLiO₁₆", "n = 2 in 8 formula units, Ti₆In₂Li₂O₁₆"], "about": "DFT in VASP at 0 K, in small ordered cells, from structures that the learned potential PET-MAD proposed. Each functional has its own relaxations, but for the hybrids and any G₀W₀, which are on the r²SCAN+rVV10 structures. Of the checks against measurements that bear on such cells, HSE06 passed 1 and missed none, as the members' records say. A doped cell is one arrangement in one shape of cell, either of which can decide the sign of a change."}], "members": [{"member": "n = 0", "HSE06": 3.69, "dielectric-dependent hybrid": 3.5, "G₀W₀": 3.91}, {"member": "n = 1 in 16 formula units, Ti₁₅InLiO₃₂", "note": "Its own record lists a doubt.", "HSE06": 3.59, "dielectric-dependent hybrid": 3.46}, {"member": "n = 1 in 8 formula units, Ti₇InLiO₁₆", "note": "Its own record lists a doubt.", "HSE06": 3.52, "dielectric-dependent hybrid": 3.47}, {"member": "n = 2 in 8 formula units, Ti₆In₂Li₂O₁₆", "note": "As the cell repeats, its added In and Li atoms form endless rows of sites under 4 Å apart.", "HSE06": 3.78, "dielectric-dependent hybrid": 3.92}], "agreement": {"margin": 0.02, "all methods": {"on_each_member's_sign": {"agree": 4, "disagree": 0}, "on_each_pair's_order": {"agree": 4, "disagree": 0, "too_close_to_tell": 2}}}}]}